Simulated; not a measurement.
{"subject": "A step of wet etching: the Si–N bond of Si(NH₂)₃–NHSi(NH₂)₃, attacked in water by HF₂⁻, with 3 further water molecules", "context": "The cluster is a free molecule that stands for one site of silicon nitride, with no lattice to hold it. The etchant is met in buffered and dilute HF. Clusters and etchants are crossed systematically, so this needn't be a workable etch, and one step's rate isn't a film's etch rate.", "cluster_smiles": "N[Si](N)(N)[NH:2][Si:1](N)(N)N", "etchant_smiles": "[F-:3].F", "numbered_atoms": "1 is the centre, 2 leaves it, and 3 or an atom like it attacks. Protons on N, O, S and halogens are free to move, so the names are of the starting forms.", "total_charge": -1, "method": {"search": "A learned potential (OrbMol-v2), with a correction for the solvent that we fitted to DFT, searched at random for the complexes, intermediates and saddles, with protons passing directly or by way of the other molecules. It kept only paths on which the named etchant breaks the named bond, though a water may bind the centre too, and which leave the cluster's other bonds whole. So an attack by another of the molecules, on another bond or on a capping group may be faster. Most of that search ran on a quicker network that we taught to copy the potential, which then refined the lowest. All structures are closed shells, so no path by way of radicals, or of the solid's own electrons and holes, was searched.", "structures_and_vibrations": "B3LYP-D4 in PySCF, in a C-PCM continuum of water with SMD's radii (but at least 2 Å for metals), then converged the lowest candidates, followed each saddle downhill to both its ends by relaxations in short steps, and gave the vibrations, by differences of its forces. Its basis is def2-SVP on H to F, and def2-TZVP on heavier atoms without the main groups' f functions, with diffuse functions on N, chalcogens and halogens. Every structure, vibration and energy here is from DFT or beyond. ", "energies": "Final energies are single points by PySCF, in the def2-TZVPD basis with density fitting, in SMD's continuum of water at 25 °C, with SMD18's radii for Br and I and at least 2 Å for each metal. Elements past Kr have def2's scalar-relativistic core potentials, and there is no other relativity, no spin–orbit coupling and no counterpoise correction. The second continuum is C-PCM, with 1.2 times the van der Waals radii (1.32 Å for H, and at least 2.4 Å for metals) and no surface tensions. The values in a vacuum are on the same structures. There most ions with two or more negative charges don't bind their last electrons, which only the basis holds in. CCSD(T) is a composite estimate of its basis limit in a vacuum, with ωB97M-V's solvation energy added: Hartree–Fock in quadruple zeta, MP2's correlation extrapolated from triple and quadruple zeta (both by PySCF), and Psi4's DLPNO-CCSD(T) less its local MP2 in triple zeta, with its normal cut-offs, but for a tight one on pairs and looser ones on triples. The bases are jun-cc-pV(n+d)Z for H, B to F and Al to Cl, cc-pwCVnZ for the d block, and aug-cc-pwCVnZ less its highest diffuse shell for the heavier p block, with core potentials from Cu on. The d block's outer cores and the heavier p block's d shells are correlated, and other cores are frozen. On 14 small reactions of ours, the local approximation was 0.014 eV (0.6% of their mean size) from canonical CCSD(T) on average, and at most 0.04 eV (3%), and bound every complex a little too weakly.", "charges_and_bond_orders": "Charges, Wiberg's bond orders (both in intrinsic atomic orbitals) and frontier levels are ωB97M-V's in SMD. Atoms are numbered by their lines in that point's own structure, and angles are in degrees.", "free_energies": "A free energy adds to each method's energy the zero-point and thermal terms of a rigid rotor and harmonic oscillator, with Grimme's free-rotor entropy for soft modes, at 1 mol/L. Each state is the lowest arrangement that was found for it, with no symmetry number or entropy of conformers, so values are for one bond. Changes of conformer and of hydrogen bonds, the moves of protons away from an intermediate's centre or within the reactants' and products' complexes, and a metal's uptake of water are all taken to be fast.", "barriers_and_rates": "The barrier is the largest rise in free energy along the path, from the separate reactants, their complex, or any intermediate that is reached before that rise's top. B3LYP-D4, with estimated thermal terms, judges which minima off the path are so reached. But where such a minimum seemed deep enough to raise the barrier, and its way in lay within about 30 kJ/mol of that top, ωB97M-V at 25 °C settles it for all methods. Every method's barrier is along the path that is lowest by ωB97M-V, which needn't be its own lowest. Rates are Eyring's, with no tunnelling or recrossing. The continuum is that of pure water at 25 °C at every temperature, which is a rough stand-in for a hot or concentrated bath, and its own entropy is counted in the energy. Bringing molecules together costs a gas's entropy here, so a barrier from the separate reactants probably grows too fast with temperature, by roughly 15 kJ/mol in 100 K, and these rates give no reliable activation energy."}, "known_errors": "These calculations missed their check against measurements, in every method. On 31 measured rates of molecules in water, ωB97M-V's barriers are 13 kJ/mol (17%) off on average, which is over a hundredfold in rate. It orders 49 of 53 clearly different pairs of molecules' rates rightly, but its differences are about as far off as the measured ones are large. Against 19 etch rates of Si, Ge and their compounds, each taken as one site's barrier, it's 27 kJ/mol (30%) off, and orders only 16 of 21 clear pairs rightly, so it doesn't predict selectivities. Its 22 activation energies are 30 kJ/mol (51%) too low on average. No molecule tested an oxidation, fluoride's attack on Si, or any bond of Si or Ge but Si–O, and nothing tested HfO₂, ZrO₂, a low-k film or any III–V compound but AlN. For Si–N bonds, ωB97M-V's barriers are 38 kJ/mol (40%) too low on average against six etch rates of silicon nitride, and they wrongly make it faster than silica in dilute HF. In our own tests, three new searches in place of the one, with an earlier and less thorough way of following them up, moved 102 barriers by 4 kJ/mol (6%) on average, 13 of them by over 10, and by at most 26. Converging and vibrating the structures again in a triple-zeta basis on every atom moved 21 smaller cases' barriers by 1.2 kJ/mol (1.4%) on average, and by at most 4. The forces leave out the grid's response. Adding it, on a finer grid, moved 34 structures' free energies by 0.3 kJ/mol on average (0.4% of a typical barrier), and by at most 3.", "separate_reactants": {"about": "The zero of every level is the cluster alone at 1 mol/L, and the etchant together with its waters at 1 mol/L, each in the continuum. The etchant's waters are arranged as in a further search, for forms with fewer hydrogen bonds, whose softer vibrations lower the free energy. ", "cluster": {"centre": "Si6", "centre's_charge": 1.73, "centre's_neighbours": [{"atoms": "Si6–N5", "group": "NH(Si), which leaves", "length_ang": 1.728, "bond_order": 0.76, "charge": -1.21, "hydrogen_bonds_accepted": 0}, {"atoms": "Si6–N7", "group": "NH₂", "length_ang": 1.723, "bond_order": 0.8, "charge": -1.06, "hydrogen_bonds_accepted": 0, "angle_from_the_leaving_atom": 121}, {"atoms": "Si6–N8", "group": "NH₂", "length_ang": 1.724, "bond_order": 0.79, "charge": -1.06, "hydrogen_bonds_accepted": 0, "angle_from_the_leaving_atom": 105}, {"atoms": "Si6–N9", "group": "NH₂", "length_ang": 1.728, "bond_order": 0.8, "charge": -1.06, "hydrogen_bonds_accepted": 0, "angle_from_the_leaving_atom": 104}], "highest_filled_eV": -8.994, "lowest_empty_eV": 0.73}, "etchant_with_its_waters": {"molecules": "HF₂⁻ + 3 H₂O", "highest_filled_eV": -11.33, "imaginary_modes_counted_as_real_per_cm": ["52i"]}}, "mechanism": "associative: the centre takes a new group, and the bond breaks afterwards", "lowest_path_found": [{"point": "the reactants' complex", "molecules": "Si₂H₁₄N₇⁺ + 2 F⁻ + 3 H₂O", "free_energy_at_25_C_kJ_per_mol": {"ωB97M-V": 22.8, "PBE0-D3(BJ)": 9.6, "r²SCAN-D4": 5.9, "LC-ωPBE-D3(BJ)": 19.2, "ωB97M-V in C-PCM": 36.2}, "energy_without_thermal_terms_by_ωB97M-V_kJ_per_mol": -71.7, "centre": "Si6", "centre's_charge": 1.77, "centre's_neighbours": [{"atoms": "Si6–N5", "group": "NH(Si), which leaves", "length_ang": 1.708, "bond_order": 0.82, "charge": -1.2, "hydrogen_bonds_accepted": 0}, {"atoms": "Si6–N7", "group": "NH₃", "length_ang": 1.833, "bond_order": 0.56, "charge": -0.83, "hydrogen_bonds_accepted": 0, "angle_from_the_leaving_atom": 106}, {"atoms": "Si6–N8", "group": "NH₂", "length_ang": 1.693, "bond_order": 0.88, "charge": -1.04, "hydrogen_bonds_accepted": 0, "angle_from_the_leaving_atom": 109}, {"atoms": "Si6–N9", "group": "NH₂", "length_ang": 1.71, "bond_order": 0.82, "charge": -1.02, "hydrogen_bonds_accepted": 1, "angle_from_the_leaving_atom": 119}]}, {"point": "saddle 1", "what": "Between the two ends of its descents, Si6–F11 forms.", "unstable_mode_per_cm": "135i", "that_mode_mostly_changes": ["Si6–F11"], "free_energy_at_25_C_kJ_per_mol": {"ωB97M-V": 35.6, "PBE0-D3(BJ)": 34.5, "r²SCAN-D4": 25.2, "LC-ωPBE-D3(BJ)": 34.9, "ωB97M-V in C-PCM": 49.8}, "energy_without_thermal_terms_by_ωB97M-V_kJ_per_mol": -53.9, "centre": "Si6", "centre's_charge": 1.73, "centre's_neighbours": [{"atoms": "Si6–N5", "group": "NH(Si), which leaves", "length_ang": 1.757, "bond_order": 0.73, "charge": -1.19, "hydrogen_bonds_accepted": 1}, {"atoms": "Si6–N7", "group": "NH₃", "length_ang": 1.839, "bond_order": 0.54, "charge": -0.8, "hydrogen_bonds_accepted": 0, "angle_from_the_leaving_atom": 98}, {"atoms": "Si6–N8", "group": "NH₂", "length_ang": 1.706, "bond_order": 0.85, "charge": -1.03, "hydrogen_bonds_accepted": 0, "angle_from_the_leaving_atom": 101}, {"atoms": "Si6–N9", "group": "NH₂", "length_ang": 1.706, "bond_order": 0.85, "charge": -1.03, "hydrogen_bonds_accepted": 0, "angle_from_the_leaving_atom": 106}, {"atoms": "Si6–F11", "group": "F", "length_ang": 2.352, "bond_order": 0.16, "charge": -0.7, "hydrogen_bonds_accepted": 2, "angle_from_the_leaving_atom": 173}], "other_imaginary_modes_counted_as_real_per_cm": ["34i"]}, {"point": "intermediate 1", "what": "an adduct", "molecules": "Si₂H₁₄N₇F + F⁻ + 3 H₂O", "free_energy_at_25_C_kJ_per_mol": {"ωB97M-V": -17.9, "PBE0-D3(BJ)": -21.6, "r²SCAN-D4": -29.5, "LC-ωPBE-D3(BJ)": -18.1, "ωB97M-V in C-PCM": -2.8}, "energy_without_thermal_terms_by_ωB97M-V_kJ_per_mol": -115.6, "centre": "Si6", "centre's_charge": 1.76, "centre's_neighbours": [{"atoms": "Si6–N5", "group": "NH(Si), which leaves", "length_ang": 1.748, "bond_order": 0.73, "charge": -1.19, "hydrogen_bonds_accepted": 0}, {"atoms": "Si6–N7", "group": "NH₂", "length_ang": 1.727, "bond_order": 0.8, "charge": -1.05, "hydrogen_bonds_accepted": 0, "angle_from_the_leaving_atom": 120}, {"atoms": "Si6–N8", "group": "NH₃", "length_ang": 2.008, "bond_order": 0.41, "charge": -0.77, "hydrogen_bonds_accepted": 0, "angle_from_the_leaving_atom": 91}, {"atoms": "Si6–N9", "group": "NH₂", "length_ang": 1.759, "bond_order": 0.73, "charge": -1.01, "hydrogen_bonds_accepted": 1, "angle_from_the_leaving_atom": 116}, {"atoms": "Si6–F10", "group": "F", "length_ang": 1.747, "bond_order": 0.45, "charge": -0.64, "hydrogen_bonds_accepted": 1, "angle_from_the_leaving_atom": 92}], "imaginary_modes_counted_as_real_per_cm": ["30i"]}, {"point": "saddle 2", "what": "Between the two ends of its descents, H30 moves from O12 to N5.", "unstable_mode_per_cm": "548i", "that_mode_mostly_changes": ["O12–H30", "N5–H30"], "free_energy_at_25_C_kJ_per_mol": {"ωB97M-V": 32.1, "PBE0-D3(BJ)": 24.3, "r²SCAN-D4": 12.1, "LC-ωPBE-D3(BJ)": 27.7, "ωB97M-V in C-PCM": 45.7}, "energy_without_thermal_terms_by_ωB97M-V_kJ_per_mol": -55.8, "note": "By ωB97M-V, with the thermal terms, it lies under a neighbouring minimum, and so is no barrier from that side.", "centre": "Si6", "centre's_charge": 1.77, "centre's_neighbours": [{"atoms": "Si6–N5", "group": "NH₂(Si), which leaves", "length_ang": 1.829, "bond_order": 0.57, "charge": -1.05, "hydrogen_bonds_accepted": 0}, {"atoms": "Si6–N7", "group": "NH₂", "length_ang": 1.724, "bond_order": 0.8, "charge": -1.04, "hydrogen_bonds_accepted": 0, "angle_from_the_leaving_atom": 116}, {"atoms": "Si6–N8", "group": "NH₃", "length_ang": 1.994, "bond_order": 0.42, "charge": -0.78, "hydrogen_bonds_accepted": 0, "angle_from_the_leaving_atom": 86}, {"atoms": "Si6–N9", "group": "NH₂", "length_ang": 1.717, "bond_order": 0.83, "charge": -1.04, "hydrogen_bonds_accepted": 0, "angle_from_the_leaving_atom": 115}, {"atoms": "Si6–F10", "group": "F", "length_ang": 1.71, "bond_order": 0.49, "charge": -0.66, "hydrogen_bonds_accepted": 0, "angle_from_the_leaving_atom": 92}], "other_changing_bonds": [{"atoms": "N5–H30", "length_ang": 1.188, "bond_order": 0.54}, {"atoms": "O12–H30", "length_ang": 1.36, "bond_order": 0.31}]}, {"point": "intermediate 2", "what": "an adduct", "molecules": "Si₂H₁₅N₇F⁺ + F⁻ + OH⁻ + 2 H₂O", "free_energy_at_25_C_kJ_per_mol": {"ωB97M-V": 35.5, "PBE0-D3(BJ)": 30.1, "r²SCAN-D4": 18.4, "LC-ωPBE-D3(BJ)": 31.6, "ωB97M-V in C-PCM": 50.4}, "energy_without_thermal_terms_by_ωB97M-V_kJ_per_mol": -59.1, "centre": "Si6", "centre's_charge": 1.77, "centre's_neighbours": [{"atoms": "Si6–N5", "group": "NH₂(Si), which leaves", "length_ang": 1.85, "bond_order": 0.54, "charge": -1.0, "hydrogen_bonds_accepted": 0}, {"atoms": "Si6–N7", "group": "NH₂", "length_ang": 1.719, "bond_order": 0.81, "charge": -1.03, "hydrogen_bonds_accepted": 0, "angle_from_the_leaving_atom": 115}, {"atoms": "Si6–N8", "group": "NH₃", "length_ang": 1.984, "bond_order": 0.43, "charge": -0.79, "hydrogen_bonds_accepted": 0, "angle_from_the_leaving_atom": 86}, {"atoms": "Si6–N9", "group": "NH₂", "length_ang": 1.714, "bond_order": 0.84, "charge": -1.04, "hydrogen_bonds_accepted": 0, "angle_from_the_leaving_atom": 115}, {"atoms": "Si6–F10", "group": "F", "length_ang": 1.708, "bond_order": 0.49, "charge": -0.65, "hydrogen_bonds_accepted": 0, "angle_from_the_leaving_atom": 91}]}, {"point": "saddle 3", "what": "Between the two ends of its descents, H25 moves from N8 to O12.", "unstable_mode_per_cm": "1017i", "that_mode_mostly_changes": ["N8–H25", "O12–H25"], "free_energy_at_25_C_kJ_per_mol": {"ωB97M-V": 38.6, "PBE0-D3(BJ)": 30.0, "r²SCAN-D4": 17.0, "LC-ωPBE-D3(BJ)": 34.9, "ωB97M-V in C-PCM": 49.0}, "energy_without_thermal_terms_by_ωB97M-V_kJ_per_mol": -47.2, "centre": "Si6", "centre's_charge": 1.75, "centre's_neighbours": [{"atoms": "Si6–N5", "group": "NH₂(Si), which leaves", "length_ang": 1.886, "bond_order": 0.5, "charge": -0.97, "hydrogen_bonds_accepted": 0}, {"atoms": "Si6–N7", "group": "NH₂", "length_ang": 1.726, "bond_order": 0.81, "charge": -1.03, "hydrogen_bonds_accepted": 0, "angle_from_the_leaving_atom": 114}, {"atoms": "Si6–N8", "group": "NH₂", "length_ang": 1.891, "bond_order": 0.54, "charge": -0.9, "hydrogen_bonds_accepted": 1, "angle_from_the_leaving_atom": 89}, {"atoms": "Si6–N9", "group": "NH₂", "length_ang": 1.719, "bond_order": 0.83, "charge": -1.03, "hydrogen_bonds_accepted": 0, "angle_from_the_leaving_atom": 115}, {"atoms": "Si6–F10", "group": "F", "length_ang": 1.742, "bond_order": 0.45, "charge": -0.66, "hydrogen_bonds_accepted": 0, "angle_from_the_leaving_atom": 87}], "other_changing_bonds": [{"atoms": "N8–H25", "length_ang": 1.29, "bond_order": 0.45}, {"atoms": "O12–H25", "length_ang": 1.221, "bond_order": 0.43}]}, {"point": "intermediate 3", "what": "an adduct", "molecules": "Si₂H₁₄N₇F + F⁻ + 3 H₂O", "free_energy_at_25_C_kJ_per_mol": {"ωB97M-V": 9.2, "PBE0-D3(BJ)": 6.7, "r²SCAN-D4": -2.3, "LC-ωPBE-D3(BJ)": 9.6, "ωB97M-V in C-PCM": 20.9}, "energy_without_thermal_terms_by_ωB97M-V_kJ_per_mol": -88.0, "centre": "Si6", "centre's_charge": 1.76, "centre's_neighbours": [{"atoms": "Si6–N5", "group": "NH₂(Si), which leaves", "length_ang": 2.047, "bond_order": 0.39, "charge": -0.97, "hydrogen_bonds_accepted": 0}, {"atoms": "Si6–N7", "group": "NH₂", "length_ang": 1.767, "bond_order": 0.71, "charge": -1.01, "hydrogen_bonds_accepted": 1, "angle_from_the_leaving_atom": 86}, {"atoms": "Si6–N8", "group": "NH₂", "length_ang": 1.735, "bond_order": 0.79, "charge": -1.04, "hydrogen_bonds_accepted": 0, "angle_from_the_leaving_atom": 88}, {"atoms": "Si6–N9", "group": "NH₂", "length_ang": 1.748, "bond_order": 0.74, "charge": -1.02, "hydrogen_bonds_accepted": 1, "angle_from_the_leaving_atom": 90}, {"atoms": "Si6–F10", "group": "F", "length_ang": 1.729, "bond_order": 0.48, "charge": -0.67, "hydrogen_bonds_accepted": 0, "angle_from_the_leaving_atom": 177}]}, {"point": "saddle 4", "what": "Between the two ends of its descents, Si6–N5 breaks.", "unstable_mode_per_cm": "126i", "that_mode_mostly_changes": ["N5–Si6"], "free_energy_at_25_C_kJ_per_mol": {"ωB97M-V": 19.7, "PBE0-D3(BJ)": 17.6, "r²SCAN-D4": 9.7, "LC-ωPBE-D3(BJ)": 24.6, "ωB97M-V in C-PCM": 34.0}, "energy_without_thermal_terms_by_ωB97M-V_kJ_per_mol": -75.8, "centre": "Si6", "centre's_charge": 1.79, "centre's_neighbours": [{"atoms": "Si6–N5", "group": "NH₂(Si), which leaves", "length_ang": 2.438, "bond_order": 0.2, "charge": -0.99, "hydrogen_bonds_accepted": 0}, {"atoms": "Si6–N7", "group": "NH₂", "length_ang": 1.749, "bond_order": 0.74, "charge": -1.02, "hydrogen_bonds_accepted": 1, "angle_from_the_leaving_atom": 85}, {"atoms": "Si6–N8", "group": "NH₂", "length_ang": 1.714, "bond_order": 0.83, "charge": -1.04, "hydrogen_bonds_accepted": 0, "angle_from_the_leaving_atom": 82}, {"atoms": "Si6–N9", "group": "NH₂", "length_ang": 1.728, "bond_order": 0.79, "charge": -1.02, "hydrogen_bonds_accepted": 1, "angle_from_the_leaving_atom": 82}, {"atoms": "Si6–F10", "group": "F", "length_ang": 1.691, "bond_order": 0.52, "charge": -0.64, "hydrogen_bonds_accepted": 0, "angle_from_the_leaving_atom": 175}]}, {"point": "the products' complex", "molecules": "SiH₈N₃OF + SiH₈N₄ + F⁻ + 2 H₂O", "free_energy_at_25_C_kJ_per_mol": {"ωB97M-V": -40.5, "PBE0-D3(BJ)": -43.4, "r²SCAN-D4": -53.8, "LC-ωPBE-D3(BJ)": -36.8, "ωB97M-V in C-PCM": -34.7}, "energy_without_thermal_terms_by_ωB97M-V_kJ_per_mol": -144.9, "centre": "Si6", "centre's_charge": 1.8, "centre's_neighbours": [{"atoms": "Si6–N5", "group": "NH₂(Si), which leaves", "length_ang": 6.133, "bond_order": 0, "charge": -1.05, "hydrogen_bonds_accepted": 0}, {"atoms": "Si6–N7", "group": "NH₃", "length_ang": 1.952, "bond_order": 0.45, "charge": -0.79, "hydrogen_bonds_accepted": 0}, {"atoms": "Si6–N8", "group": "NH₂", "length_ang": 1.752, "bond_order": 0.74, "charge": -1.02, "hydrogen_bonds_accepted": 1}, {"atoms": "Si6–N9", "group": "NH₂", "length_ang": 1.735, "bond_order": 0.78, "charge": -1.03, "hydrogen_bonds_accepted": 1}, {"atoms": "Si6–F10", "group": "F", "length_ang": 1.734, "bond_order": 0.48, "charge": -0.67, "hydrogen_bonds_accepted": 0}, {"atoms": "Si6–O14", "group": "OH", "length_ang": 1.693, "bond_order": 0.67, "charge": -0.91, "hydrogen_bonds_accepted": 1}]}], "net_reaction": {"about": "That bond's reaction with the neutral reagent, between separate molecules in the continuum with no explicit water, each at 1 mol/L but for water, which is pure. Against eight measured equilibria, ωB97M-V's net reactions are 28 kJ/mol (109%) too favourable for the four in which HF replaces a borate's OH, and 6 (47%) off on average for the rest. Against the NBS tables (Wagman et al., J. Phys. Chem. Ref. Data 11, Suppl. 2, 1982), ωB97M-V in SMD hydrates a lone HF 14 kJ/mol (43%) too weakly, and a water 4 kJ/mol (16%) too strongly, which by itself makes the side with HF too high.", "smiles": "F + N[Si](N)(N)N[Si](N)(N)N >> N[Si](N)(N)F + N[Si](N)(N)N", "free_energy_at_25_C_kJ_per_mol": {"ωB97M-V": -89.8, "PBE0-D3(BJ)": -84.8, "r²SCAN-D4": -93.2, "LC-ωPBE-D3(BJ)": -85.2, "CCSD(T)": -87.9, "ωB97M-V in C-PCM": -91.3}, "energy_without_thermal_terms_by_ωB97M-V_kJ_per_mol": -75.9}, "other_saddles_or_held_points": {"about": "These are the structures' own B3LYP-D4 energies, with no thermal terms, above the reactants' complex. None is on the paths above.", "list": [{"between": ["the reactants' complex", "intermediate 3"], "is_a_saddle": true, "energy_kJ_per_mol": 55.2, "changing_bonds_ang": ["Si–F 2.40"]}]}, "starts_in_the_search": 10267, "series": ["Si(NH₂)₃ bound to N, in which what changes is the group that leaves", "M(NH₂)₃–NHM(NH₂)₃, in which what changes is the element M", "Si(NH₂)₃–NHSi(NH₂)₃ with each etchant"], "structures_ang": {"the separate cluster": ["N 0.665 1.575 -2.107", "Si 1.224 0.614 -0.791", "N 1.332 -0.965 -1.476", "N 2.629 1.459 -0.245", "N 0.266 0.432 0.635", "Si -1.153 -0.499 0.961", "N -1.053 -2.204 1.181", "N -2.139 -0.341 -0.444", "N -1.681 0.076 2.503", "H -0.098 1.233 -2.685", "H 0.601 2.585 -1.997", "H 1.801 -1.103 -2.368", "H 1.472 -1.768 -0.868", "H 3.324 1.746 -0.932", "H 3.092 1.156 0.610", "H 0.599 0.973 1.432", "H -0.593 -2.575 2.010", "H -0.869 -2.800 0.378", "H -3.013 -0.858 -0.514", "H -2.219 0.563 -0.904", "H -1.711 1.079 2.677", "H -2.477 -0.377 2.947"], "the reactants' complex": ["N -3.064 -1.839 -2.133", "Si -1.966 -0.682 -1.496", "N -2.523 0.885 -0.989", "N -0.868 -0.331 -2.767", "N -1.351 -1.417 -0.042", "Si -0.174 -0.891 1.077", "N 1.384 -0.707 0.129", "N -0.010 -2.052 2.298", "N -0.316 0.665 1.773", "F 1.483 1.260 -1.691", "F 3.552 0.018 1.516", "O -0.368 2.734 -0.571", "O 3.668 1.954 -0.308", "O 2.061 0.975 3.443", "H -3.744 -2.280 -1.517", "H -3.476 -1.675 -3.050", "H -3.072 0.913 -0.130", "H -3.003 1.438 -1.701", "H -0.518 -1.112 -3.319", "H -0.103 0.321 -2.569", "H -1.539 -2.420 0.003", "H 2.230 -0.484 0.729", "H 1.600 -1.575 -0.372", "H 0.629 -1.910 3.077", "H -0.191 -3.039 2.133", "H -0.231 1.470 1.144", "H -1.119 0.809 2.386", "H 2.697 0.627 2.762", "H -1.144 2.135 -0.703", "H 0.372 2.235 -1.009", "H 2.874 1.741 -0.856", "H 3.669 1.254 0.393", "H 1.361 0.054 -0.608", "H 1.200 0.927 2.970"], "saddle 1": ["N -2.887 -1.366 -2.259", "Si -2.357 -0.752 -0.744", "N -3.184 -1.693 0.433", "N -2.709 0.879 -0.260", "N -0.625 -0.792 -0.852", "Si 0.585 -0.427 0.368", "N 0.024 1.272 0.791", "N 2.017 -0.549 -0.552", "N 0.227 -1.439 1.693", "F 1.169 2.989 -0.918", "F 2.173 0.346 1.920", "O -0.044 1.505 -2.728", "O 3.206 2.533 0.748", "O 3.856 -1.542 2.474", "H -3.882 -1.494 -2.428", "H -2.415 -1.083 -3.115", "H -3.124 -1.428 1.414", "H -3.180 -2.707 0.344", "H -2.463 1.621 -0.916", "H -3.642 1.063 0.108", "H -0.304 -1.532 -1.480", "H -1.009 1.328 0.702", "H 0.301 1.518 1.744", "H 2.907 -0.239 -0.178", "H 1.968 -0.449 -1.562", "H -0.324 -2.279 1.537", "H 0.857 -1.522 2.484", "H 3.679 -2.233 1.819", "H -0.265 0.721 -2.182", "H 0.434 2.105 -2.096", "H 2.499 2.743 0.089", "H 2.870 1.725 1.207", "H 0.440 1.995 0.141", "H 3.206 -0.816 2.253"], "intermediate 1": ["N 1.676 0.398 2.392", "Si 0.050 0.208 1.808", "N -0.391 -1.363 2.358", "N -1.236 1.198 2.412", "N 0.163 0.555 0.131", "Si -0.938 0.966 -1.163", "N -1.728 2.502 -1.163", "N -2.481 0.232 -0.109", "N -1.242 -0.287 -2.358", "F 0.368 1.591 -2.141", "F 2.623 -1.964 -1.239", "O 3.241 -1.765 1.291", "O 2.828 0.324 -2.461", "O 0.107 -2.660 -1.506", "H 2.173 1.245 2.119", "H 1.823 0.239 3.389", "H 0.242 -2.140 2.179", "H -1.356 -1.672 2.265", "H -1.222 2.193 2.193", "H -1.545 1.061 3.373", "H 1.127 0.534 -0.198", "H -1.375 3.272 -1.724", "H -2.675 2.669 -0.839", "H -2.476 0.618 0.849", "H -2.427 -0.786 -0.014", "H -2.191 -0.644 -2.463", "H -0.857 -0.113 -3.285", "H -3.390 0.439 -0.533", "H 2.708 -1.013 1.646", "H 2.995 -1.827 0.328", "H 2.733 -0.549 -1.988", "H 1.961 0.762 -2.365", "H -0.350 -1.826 -1.786", "H 1.059 -2.399 -1.397"], "saddle 2": ["N 1.048 1.481 1.847", "Si -0.044 0.184 1.569", "N 0.435 -1.112 2.575", "N -1.702 0.583 1.802", "N 0.107 -0.240 -0.155", "Si -0.106 1.002 -1.481", "N -0.265 2.637 -0.957", "N -2.068 0.774 -1.210", "N -0.283 0.357 -3.063", "F 1.584 1.179 -1.675", "F 2.504 -1.735 -0.292", "O -1.531 -2.120 -0.677", "O 0.735 -3.638 -0.723", "O 3.588 0.188 1.092", "H 0.942 2.292 1.236", "H 1.191 1.783 2.810", "H -0.251 -1.820 2.832", "H 1.356 -1.533 2.465", "H -1.923 1.224 2.564", "H -2.389 -0.171 1.792", "H 1.030 -0.709 -0.275", "H -1.155 3.116 -0.859", "H 0.502 3.290 -1.087", "H -2.315 1.046 -0.248", "H -2.312 -0.223 -1.290", "H -1.154 0.036 -3.473", "H 0.513 0.222 -3.677", "H -2.649 1.309 -1.860", "H -2.031 -2.337 0.123", "H -0.665 -1.120 -0.359", "H -0.124 -3.135 -0.707", "H 1.426 -2.943 -0.557", "H 3.214 -0.566 0.556", "H 2.792 0.698 1.361"], "intermediate 2": ["N 1.390 -1.123 2.168", "Si 0.379 0.135 1.628", "N -1.088 0.011 2.479", "N 1.063 1.716 1.708", "N 0.195 -0.167 -0.137", "Si -0.881 0.920 -1.179", "N -1.598 2.240 -0.344", "N -2.389 -0.237 -0.612", "N -1.106 0.367 -2.785", "F 0.467 1.869 -1.628", "F 2.692 -0.632 -1.161", "O -0.918 -2.604 -0.623", "O 3.526 1.466 0.161", "O 1.476 -2.915 -1.804", "H 2.243 -1.361 1.666", "H 1.482 -1.314 3.163", "H -1.567 -0.876 2.614", "H -1.716 0.804 2.579", "H 0.524 2.464 1.268", "H 1.367 2.029 2.630", "H 1.152 -0.217 -0.565", "H -1.237 3.182 -0.457", "H -2.543 2.235 0.024", "H -2.670 -0.069 0.357", "H -2.078 -1.239 -0.659", "H -0.492 0.655 -3.540", "H -1.817 -0.290 -3.089", "H -3.226 -0.121 -1.190", "H -0.978 -3.154 0.171", "H -0.178 -1.167 -0.246", "H 3.269 0.668 -0.375", "H 2.724 1.633 0.710", "H 0.581 -2.832 -1.358", "H 1.951 -2.077 -1.576"], "saddle 3": ["N 1.637 1.227 1.783", "Si 0.237 0.226 1.771", "N 0.575 -1.098 2.780", "N -1.318 0.777 2.208", "N 0.084 -0.190 0.019", "Si -0.394 1.130 -1.240", "N -0.898 2.625 -0.539", "N -2.153 0.435 -1.249", "N -0.166 0.671 -2.881", "F 1.260 1.668 -1.150", "F 2.241 -1.609 -0.846", "O -1.996 -2.064 -1.126", "O 3.791 -0.567 0.971", "O 0.385 -3.343 -1.562", "H 1.731 1.890 1.013", "H 1.889 1.674 2.664", "H 1.504 -1.510 2.810", "H -0.144 -1.767 3.042", "H -1.563 0.837 3.194", "H -1.726 1.550 1.685", "H 0.983 -0.627 -0.309", "H -0.257 3.405 -0.428", "H -1.869 2.919 -0.514", "H -2.697 0.728 -0.434", "H -2.142 -0.855 -1.216", "H -0.864 0.196 -3.443", "H 0.723 0.773 -3.359", "H -2.686 0.750 -2.063", "H -2.593 -2.381 -0.434", "H -0.598 -0.961 -0.068", "H 3.149 0.084 1.336", "H 3.260 -1.011 0.256", "H -0.474 -2.883 -1.378", "H 1.090 -2.699 -1.293"], "intermediate 3": ["N -0.107 -0.462 -3.129", "Si 0.145 -1.208 -1.623", "N 1.839 -1.455 -1.505", "N -0.998 -2.482 -1.536", "N -0.207 -0.245 -0.156", "Si 0.201 1.743 0.115", "N -0.281 1.488 1.795", "N -1.053 2.103 -1.028", "N 1.875 1.452 -0.297", "F 0.485 3.424 0.400", "F 0.691 -1.430 2.179", "O 2.950 -0.113 1.862", "O -1.881 -1.920 2.429", "O -2.910 0.705 1.919", "H -1.033 -0.388 -3.539", "H 0.526 0.248 -3.488", "H 2.254 -1.732 -0.616", "H 2.322 -1.912 -2.275", "H -1.029 -3.186 -2.271", "H -1.233 -2.896 -0.636", "H 0.214 -0.733 0.666", "H 0.063 0.628 2.229", "H -0.062 2.269 2.412", "H -3.278 0.815 1.029", "H -1.317 1.436 -1.747", "H 2.428 2.277 -0.521", "H 2.103 0.692 -0.940", "H -1.115 3.053 -1.384", "H 2.135 -0.652 2.035", "H -1.213 -0.301 0.029", "H -2.290 -1.052 2.229", "H -0.904 -1.753 2.357", "H 2.653 0.506 1.149", "H -1.975 1.080 1.857"], "saddle 4": ["N -0.680 0.083 -3.002", "Si -0.390 -0.856 -1.607", "N 1.273 -1.275 -1.624", "N -1.474 -2.211 -1.573", "N -0.597 0.007 -0.093", "Si 0.302 2.245 0.264", "N -0.223 2.035 1.919", "N -0.958 2.677 -0.813", "N 1.793 1.444 -0.085", "F 0.964 3.798 0.366", "F 0.404 -1.844 2.104", "O 2.517 -0.282 2.114", "O -0.443 -3.817 0.610", "O -1.421 -0.243 3.127", "H -1.596 0.104 -3.442", "H -0.138 0.916 -3.222", "H 1.666 -1.815 -0.854", "H 1.699 -1.559 -2.504", "H -1.511 -2.798 -2.408", "H -2.430 -2.031 -1.262", "H -0.200 -0.526 0.692", "H 0.561 2.021 2.575", "H -0.843 2.790 2.218", "H -0.777 -0.926 2.810", "H -0.905 3.590 -1.259", "H 2.568 2.059 -0.328", "H 1.794 0.623 -0.694", "H -1.410 1.999 -1.418", "H 1.733 -0.890 2.122", "H -1.577 0.165 0.154", "H -0.107 -3.090 1.199", "H -0.818 -3.332 -0.164", "H 2.308 0.365 1.398", "H -1.085 0.576 2.678"], "the products' complex": ["N 2.209 1.119 -1.710", "Si 1.394 -0.323 -2.167", "N 1.280 -1.657 -1.061", "N -0.255 0.197 -2.319", "N 2.258 -0.953 -3.516", "Si -0.050 1.229 1.731", "N -1.381 0.621 0.440", "N -1.299 1.367 2.952", "N 0.435 2.492 0.645", "F 1.170 1.690 2.873", "F -2.415 -1.907 0.964", "O -2.071 -1.365 3.504", "O -1.244 -3.025 -1.097", "O 0.647 -0.305 1.563", "H 1.793 1.657 -0.944", "H 3.223 1.103 -1.626", "H 2.086 -2.281 -1.027", "H 1.056 -1.360 -0.104", "H -0.431 1.046 -2.854", "H -0.943 -0.510 -2.576", "H 2.045 -1.890 -3.851", "H -2.162 1.276 0.340", "H -0.972 0.512 -0.510", "H -2.242 1.619 2.660", "H -1.059 1.896 3.788", "H -0.173 2.808 -0.106", "H 0.992 3.262 1.006", "H -1.790 -0.306 0.685", "H -1.763 -0.430 3.422", "H -2.214 -1.634 2.556", "H -1.681 -2.606 -0.307", "H 2.468 -0.340 -4.302", "H 1.446 -0.407 2.098", "H -0.356 -2.594 -1.151"]}, "run_times": ["search by a learned potential (OrbMol-v2) plus a model of solvation (34 atoms): 944 s on 32 vCPUs (AMD EPYC).", "convergence of saddles, with the descents to their ends, by B3LYP-D4 in C-PCM water, in PySCF, 5 runs (34 atoms): 748 to 1,084 s each on 16 vCPUs (AMD EPYC, Intel Xeon).", "relaxation of the lowest candidates by B3LYP-D4 in C-PCM water, in PySCF, 6 runs (34 atoms): 81 to 918 s each on 16 vCPUs (AMD EPYC, Intel Xeon).", "vibrations by B3LYP-D4 in C-PCM water, in PySCF, 9 runs (34 atoms): 930 to 1,544 s each on 32 vCPUs (AMD EPYC, Intel Xeon).", "def2-TZVPD single points in PySCF, in four functionals in SMD water, and in ωB97M-V also in C-PCM and a vacuum, 10 runs (34 atoms): 839 to 1,160 s each on 8 vCPUs (AMD EPYC, Intel Xeon).", "search by a learned potential (OrbMol-v2) plus a model of solvation, 4 runs (11 to 22 atoms): 122 to 333 s each on 16 vCPUs (AMD EPYC).", "relaxation of the lowest candidates by B3LYP-D4 in C-PCM water, in PySCF (22 atoms): 317 s on 8 vCPUs (AMD EPYC).", "vibrations by B3LYP-D4 in C-PCM water, in PySCF (22 atoms): 383 s on 16 vCPUs (AMD EPYC).", "relaxation of the lowest candidates by B3LYP-D4 in C-PCM water, in PySCF, 4 runs (2 to 13 atoms): 12 to 105 s each on 4 vCPUs (AMD EPYC).", "vibrations by B3LYP-D4 in C-PCM water, in PySCF, 4 runs (2 to 13 atoms): 7 to 189 s each on 4 vCPUs (AMD EPYC).", "search by a learned potential (OrbMol-v2) plus a model of solvation (2 atoms): 11 s on 4 vCPUs (AMD EPYC).", "def2-TZVPD single points in PySCF, in four functionals in SMD water, and in ωB97M-V also in C-PCM and a vacuum, 5 runs (2 to 22 atoms): 11 to 472 s each on 4 vCPUs (AMD EPYC, Intel Xeon)."]}